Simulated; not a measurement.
{"formula": "Cs3Ag2PdF9", "space_group": "P-3m1", "property": "effective masses", "method": {"name": "r²SCAN without spin–orbit coupling or phonons, as the bare bands' conductivity masses, averaged over each edge's carriers at 300 K", "program": "The DFT code and BoltzTraP2 26.3.1"}, "notes": ["A carrier's mass is the harmonic mean over directions.", "The distance to the next band is the least at one k-point, among the states within 0.1 eV of the edge.", "The remaining notes are on the crystal's structure and ground state.", "r²SCAN puts Cu's and Ag's filled d levels too high, so such a compound's gap is typically 1 to 2 eV too narrow, and can close."], "caution": "Some of these results are doubtful; see the notes after them.", "values": {"electron_mass_mₑ": 0.94, "electron_masses_by_direction_mₑ": {"in the ab plane": 0.76, "along c": 1.8}, "electron_density_of_states_mass_mₑ": 2.2, "effective_density_of_conduction_states_at_300_K_per_cm3": 8.1e+19, "conduction_bottom_at": "L", "distance_to_the_next_conduction_band_eV": 0.41, "hole_mass_mₑ": 0.69, "hole_masses_by_direction_mₑ": {"in the ab plane": 0.79, "along c": 0.54}, "hole_density_of_states_mass_mₑ": 5.2, "effective_density_of_valence_states_at_300_K_per_cm3": 3e+20, "valence_top_at": "K", "distance_to_the_next_valence_band_eV": 0.0}, "structure": {"cell": {"a": 6.274, "c": 7.679}, "sites": [["Cs", "1a", 0, 0, 0], ["Cs", "2d", "1/3", "2/3", 0.3134], ["Ag", "2d", "1/3", "2/3", 0.822], ["Pd", "1b", 0, 0, 0.5], ["F", "3e", 0.5, 0, 0], ["F", "6i", 0.1523, 0.8477, 0.6478]], "relaxed_in": "r²SCAN", "starting_structure": "a calculated one from the Alexandria database"}, "ground_state": {"method": "r²SCAN", "program": "dft", "energy_above_hull_meV_per_atom": 0, "magnetic_order": "none"}, "notes_on_the_results": {"notes": ["The valence band comes within 0.02 eV of its top at L too.", "The gap of these bands, 0.19 eV, is well under HSE06's with spin–orbit coupling, 0.61, so their edges may be other states than the real ones, or have other shapes."], "on_the_method": {"known_error": "These bands' gap is far from HSE06's, which our tests don't cover, and a light band's mass can then be off by a factor of two or more."}}, "run_times": {"this_property": ["r²SCAN single point with band energies, 2 runs (15 atoms, 100 k-points): 14 s (bands at 1 k-point) and 21 s (bands at 38 k-points) on 4 vCPUs (Intel Xeon).", "r²SCAN single point with band energies, 5 runs (15 atoms, 100 k-points): from 14 s (bands at 257 k-points) to 24 s (bands at 264 k-points) on 16 vCPUs (Intel Xeon), summing to 1.7 min.", "BoltzTraP2, band interpolation and Boltzmann transport (15 atoms, 4 bands, 752 irreducible k-points): 23 s on 4 vCPUs (AMD EPYC).", "Together these used 31 vCPU-minutes."]}}